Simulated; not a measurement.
{"title": "COF₂ breaking its C–F bond, on a free monolayer of MoS₂, with one top S in 16 missing", "sort": "an etchant's dissociation", "process": "chemical etching, by neutral molecules or atoms in a vacuum, with no ions, light or solvent", "equation": "the surface + COF₂(g) → COF (near the surface, with no covalent bond to it) + F (on 3 Mo)", "notation": "A star marks an atom that is bound to the rest of the solid, a dot a dangling bond, and (g) one molecule or atom in the gas.", "surface": "a free monolayer of MoS₂, with one top S in 16 missing.", "molecules": ["COF₂, carbonyl fluoride"], "series": [{"series": "A molecule breaks one of its bonds on a bare surface (the surface: a free monolayer of MoS₂, with one top S in 16 missing)", "what_changes": "the etchant", "here": "COF₂"}, {"series": "A molecule breaks one of its bonds on a bare surface (the etchant: COF₂)", "what_changes": "the surface and its site", "here": "a free monolayer of MoS₂, with one top S in 16 missing"}], "method": {"slab": "The sheet has the bulk crystal's lattice, and one atom is held so that it can't drift. For this record DFT relaxed all but the 1 held atoms of the slab's 47 (Mo₁₆S₃₁), in a periodic cell of 12.69 by 12.69 Å at 120° (1.40 nm²) that is 20 Å high. The cell's sides and the held atoms' places were set beforehand, with our DFT code, another plane-wave PAW code.", "dft": "Plane-wave PAW DFT in VASP 6.6.1, with a cutoff of 500 eV, a 2×2 mesh of k-points shifted from Γ by 0.5 and 0.5 of a step, Gaussian smearing of 0.01 eV and a dipole correction. Each gas is one molecule in a box, at the same cutoff. The PAW datasets are VASP's C_GW_new, F_GW_new, Mo_sv_GW, O_GW_new and S_h, whose projectors are applied in real space on slabs. Structures were converged on r²SCAN+rVV10's own forces, to 0.03 eV/Å unless a doubt says otherwise, by our optimiser, in which a learned potential only chooses the next point. Each energy is then a single point from a fresh start, with its total moment held at a whole number. Where a closed shell on a slab had orbitals that polarise easily, or a narrow gap, a start with opposed moments was tried too, and a triplet if that won, if the gap was narrow or, in r²SCAN+rVV10, if one atom had filled and empty levels close together. A molecule with a small gap was tried at other total moments. Other methods began from r²SCAN+rVV10's moments, and on a slab kept an open shell's total. The lowest state is given, and that search can miss a lower one. The values in HSE06-D3(BJ), rev-vdW-DF2 and RPBE are such single points on r²SCAN+rVV10's structures, and not those methods' own minima or saddles. RPBE has no dispersion term, so can put a state that dispersion binds, as it does a large adsorbed molecule, far too high. Short launches in RPBE start each run, seed its spins, and print the charges of r²SCAN+rVV10's orbitals, which they then hold still. Their energies and forces, of which VASP can warn, aren't used. HSE06's exact exchange is on VASP's coarser grid (PRECFOCK = Fast), which by an estimate puts about 1% of such cases off by 0.02 to 0.05 eV, or over 10% of a small value.", "search": "Paths were searched with the potential PET-MAD (PET-MAD-S 1.6, learned from r²SCAN without spin), with D3(BJ) added. From 8 choices of reacting atoms it relaxed 100 poses with the bonds half made, tried to climb from 16 of them to saddles, and drove the bonds from 10 other starts, and found 19 paths, repeats included. The choices were of these sorts: with only F drawn to Mo; with F drawn to Mo and C to S; with F drawn to Mo and C to Mo. 6 of the lowest paths were then tried in DFT. The record gives one that runs downhill from the gas if there is one, and otherwise the lowest, preferring those without side reactions. Each saddle has a negative curvature in DFT, and was followed down on both sides. A lower path, or another reaction altogether, may exist. Any barrier between the gas and the path's start wasn't searched for in DFT. Beside those counts, a second search from 36 new starts, with another learned potential, offered DFT one further path. The lowest product was sought from poses of the whole gas, and then by 214 relaxations in another learned potential, with the fragments set down at random sites or as in like cases' products. DFT relaxed 4 of the forms that those searches gave. The times that are listed leave out those searches' runs on the potentials.", "zero_point_terms": "They are harmonic, from the vibrations of 13 atoms at and around the reacting bonds, with all the others held. DFT's are from central differences of 0.03 Å, which soften the turning of an X–H, so that a free H₂'s or HF's reads up to about 200i cm⁻¹. "}, "known_errors": ["This sort of step hasn't been checked against measurements. Where 17 saddles from the same search were set against experiments, mostly for small molecules on silicon and metals, r²SCAN+rVV10's energy from the gas was off by 0.38 eV on average (70% of their mean size), and too low in 16. These checks, and any counts of repeated searches, are from calculations in our DFT code, another code. The quickest 26 of 28 steps that were searched afresh in both codes had the same sort of outcome, though in one a search found only a part of the path. Their r²SCAN+rVV10 barriers and other energies differed by a mean 0.018 eV (under 2%), and by at most 0.05 eV but for two reaction energies (0.13 and 0.28 eV), whose searches probably found different products. The other 2 weren't compared.", "In a random 44 steps with a whole barrier, a harder search from another seed moved that by a mean 0.04 eV (3%), and lowered no highest saddle by over 0.05 eV, but in two it found only a barrier 0.3 or 0.5 eV (5 or 48%) higher. Of eight with a partial or stray path, it lowered one by 1.05 eV (75% of those barriers' mean). Of 11 with no barrier, it gave a saddle in one. ", "Energies are electronic ones, extrapolated to no smearing, with no zero-point, thermal or entropy terms and no spin–orbit coupling. They hold for this slab and coverage, and the slab's size wasn't varied for this case.", "The usual search tries only some starts, at nearby pairs of sites, so for a dissociation it can miss a much easier route, such as an attack from another side or by a farther atom."], "reacting_bonds": {"mechanism_searched": "One C–F bond parts. The halves were drawn towards open atoms of the surface, but are free to end anywhere, or to part further.", "site_and_mechanism": "with F drawn to Mo and C to S", "bonds_to_break": ["F50–C48"], "pairs_that_the_search_drew_together": ["Mo20–F50", "S45–C48"]}, "outcome": "One saddle was found on the path. The lowest product found with no other bond of the gas parted is COF (on 1 S) + F (on 2 Mo).", "values": [{"quantity": "barrier", "definition": "The energy of the saddle less that of the adsorbed complex. The path itself starts 0.04 eV above the latter, and no barrier between those two was calculated.", "eV": {"r²SCAN+rVV10": 1.6, "HSE06-D3(BJ)": 2.07, "rev-vdW-DF2": 1.39, "RPBE": 1.86}, "agreement": "The slab's 3 methods with dispersion span 0.68 eV, or 42% of r²SCAN+rVV10's value.", "zero_point_term_to_add_eV": {"r²SCAN+rVV10": -0.09}}, {"quantity": "saddle's energy from the gas", "definition": "The energy of the saddle less that of the reactants apart. It's negative where the saddle lies below the gas's level.", "eV": {"r²SCAN+rVV10": 1.33, "HSE06-D3(BJ)": 1.8, "rev-vdW-DF2": 1.17, "RPBE": 1.99}, "agreement": "The slab's 3 methods with dispersion agree on the sign, and span 0.63 eV, or 47% of r²SCAN+rVV10's value. RPBE, without dispersion, has the same sign as r²SCAN+rVV10.", "zero_point_term_to_add_eV": {"r²SCAN+rVV10": -0.08}}, {"quantity": "reverse barrier", "definition": "The energy of the saddle less that of the path's end.", "eV": {"r²SCAN+rVV10": 0.57, "HSE06-D3(BJ)": 0.5, "rev-vdW-DF2": 0.47, "RPBE": 0.42}, "agreement": "The slab's 3 methods with dispersion span 0.10 eV, or 18% of r²SCAN+rVV10's value.", "zero_point_term_to_add_eV": {"r²SCAN+rVV10": 0.0}}, {"quantity": "largest rise", "definition": "Each method's own largest rise from one state to a later one, between the reactants and the products, among the states that it calculated. In r²SCAN+rVV10 it's from the adsorbed complex to the saddle.", "eV": {"r²SCAN+rVV10": 1.6, "HSE06-D3(BJ)": 2.07, "rev-vdW-DF2": 1.39, "RPBE": 1.99}, "agreement": "The slab's 3 methods with dispersion span 0.68 eV, or 42% of r²SCAN+rVV10's value.", "zero_point_term_to_add_eV": {"r²SCAN+rVV10": -0.09}}, {"quantity": "adsorption energy", "definition": "The energy of the adsorbed complex less that of the reactants apart. It's negative where the gas binds, before it reacts. Only places near the reacting sites were searched.", "eV": {"r²SCAN+rVV10": -0.27, "HSE06-D3(BJ)": -0.27, "rev-vdW-DF2": -0.23, "RPBE": 0.13}, "agreement": "The slab's 3 methods with dispersion agree on the sign, and span 0.04 eV, or 15% of r²SCAN+rVV10's value. RPBE, without dispersion, has the opposite sign to r²SCAN+rVV10.", "zero_point_term_to_add_eV": {"r²SCAN+rVV10": 0.01}}, {"quantity": "reaction energy", "definition": "The energy of the path's end less that of the reactants apart. It's negative where the step releases energy. The product is the minimum in which this path ends, and may not be the lowest.", "eV": {"r²SCAN+rVV10": 0.76, "HSE06-D3(BJ)": 1.3, "rev-vdW-DF2": 0.69, "RPBE": 1.57}, "agreement": "The slab's 3 methods with dispersion agree on the sign, and span 0.61 eV, or 80% of r²SCAN+rVV10's value. RPBE, without dispersion, has the same sign as r²SCAN+rVV10.", "zero_point_term_to_add_eV": {"r²SCAN+rVV10": -0.08}}, {"quantity": "reaction energy to the lowest product found", "definition": "The energy of the same bond's splitting, to the lowest product of a separate search over sites and conformers, which a learned potential proposed and DFT relaxed. No path to that product was calculated. This case's series take this value. In it C48 is bonded to O49, F51 and S43; F50 is bonded to Mo20 and Mo32.", "eV": {"r²SCAN+rVV10": 0.55, "HSE06-D3(BJ)": 0.74, "rev-vdW-DF2": 0.61, "RPBE": 1.51}, "agreement": "The slab's 3 methods with dispersion agree on the sign, and span 0.19 eV, or 35% of r²SCAN+rVV10's value. RPBE, without dispersion, has the same sign as r²SCAN+rVV10."}], "rate_constants": {"about": "log₁₀ of rates in s⁻¹ over one saddle at one site, by harmonic transition-state theory. Each takes its method's energies, and r²SCAN+rVV10's quantum vibrations of the atoms that the zero-point terms cover, with those under 50 cm⁻¹ raised to that. The spread is that of the methods with dispersion. It isn't the whole error, since tunnelling, other paths, anharmonic motion and the other atoms' entropy are left out. None is given where a barrier is too low for the theory, or from a molecule that the method binds by under 3kT. They haven't been checked against measurements, and aren't rates of growth or etching.", "tables": [{"of": "From the gas over the saddle. It's for a free site and an ideal gas at 1 Torr, and holds while adsorbed molecules mostly desorb again. None is given where they would mostly fill the site.", "rates": [{"celsius": 25, "log10_per_second": {"r²SCAN+rVV10": -19.8, "HSE06-D3(BJ)": -27.7, "rev-vdW-DF2": -17.0, "RPBE": -30.9}, "spread_in_decades": 10.7}, {"celsius": 250, "log10_per_second": {"r²SCAN+rVV10": -10.0, "HSE06-D3(BJ)": -14.6, "rev-vdW-DF2": -8.4, "RPBE": -16.4}, "spread_in_decades": 6.2}, {"celsius": 600, "log10_per_second": {"r²SCAN+rVV10": -4.6, "HSE06-D3(BJ)": -7.3, "rev-vdW-DF2": -3.6, "RPBE": -8.4}, "spread_in_decades": 3.7}]}, {"of": "From the adsorbed complex over the saddle. The molecule can desorb instead, so this doesn't rank gases by how readily they react.", "rates": [{"celsius": 25, "log10_per_second": {"r²SCAN+rVV10": -13.4, "HSE06-D3(BJ)": -21.3, "rev-vdW-DF2": -9.9, "RPBE": null}, "spread_in_decades": 11.4}, {"celsius": 250, "log10_per_second": {"r²SCAN+rVV10": -2.2, "HSE06-D3(BJ)": -6.7, "rev-vdW-DF2": -0.2, "RPBE": null}, "spread_in_decades": 6.5}, {"celsius": 600, "log10_per_second": {"r²SCAN+rVV10": 3.9, "HSE06-D3(BJ)": 1.1, "rev-vdW-DF2": null, "RPBE": null}}]}, {"of": "Backwards from the path's end over the saddle.", "rates": [{"celsius": 25, "log10_per_second": {"r²SCAN+rVV10": 3.1, "HSE06-D3(BJ)": 4.2, "rev-vdW-DF2": 4.7, "RPBE": 5.5}, "spread_in_decades": 1.6}, {"celsius": 250, "log10_per_second": {"r²SCAN+rVV10": 7.4, "HSE06-D3(BJ)": 8.0, "rev-vdW-DF2": 8.3, "RPBE": 8.8}, "spread_in_decades": 0.9}, {"celsius": 600, "log10_per_second": {"r²SCAN+rVV10": 9.6, "HSE06-D3(BJ)": 10.0, "rev-vdW-DF2": 10.2, "RPBE": 10.4}, "spread_in_decades": 0.6}]}]}, "notes": ["In HSE06-D3(BJ) the atoms' moments differ much from r²SCAN+rVV10's in the saddle."], "states": {"about": "All of these are r²SCAN+rVV10's, unless a key names another method. An atom's number is its place in the cell, and a bonded neighbour is any atom within about 1.3 times the sum of the covalent radii, which at a saddle can be a mere contact. Energies count from the surface before the step, with any arriving gas far away. An imaginary wavenumber is from DFT's curvature along a direction that the optimiser's model gave, so its size is roughly a lower limit. Stiff vibrations are the harmonic ones above 1300 cm⁻¹, of the atoms around the reacting bonds alone. A slab's gap and edges are those of the whole thin slab at its k-points, surface states and underside included, so they aren't the material's own. Those points omit Γ, so they can overstate even the slab's gap, and serve only to compare states. Where a molecule has no bound empty level, its LUMO is a state of its box. The dipole is the whole cell's, and is positive where its positive end is on top. Bader's charges are from VASP's smooth valence density, in basins that critic2 found, and in tests lay up to 0.23 e from those of our DFT code (about 6% of Si's, and 10% of H's). ", "in_order": [{"state": "the surface before the step", "is": "a minimum", "bonded_neighbours_Å": {"Mo20": "S16 2.37, S4 2.39, S1 2.39, S33 2.39, S36 2.39", "S45": "Mo17 2.39, Mo32 2.39, Mo29 2.43"}, "bader_charges_e": {"Mo20": 1.14, "S45": -0.67}, "gap_eV": {"r²SCAN+rVV10": 1.22, "HSE06-D3(BJ)": 1.68}, "band_edges_from_the_vacuum_eV": {"r²SCAN+rVV10": {"highest_filled": -6.07, "lowest_empty": -4.85}, "HSE06-D3(BJ)": {"highest_filled": -6.28, "lowest_empty": -4.6}}, "dipole_e_Å": 0.0}, {"state": "the arriving gas", "is": "a molecule of COF₂", "lengths_Å": {"F50–C48": 1.32}, "stiff_vibrations_per_cm": [1967], "bonded_neighbours_Å": {"C48": "O49 1.17, F50 1.32, F51 1.32", "F50": "C48 1.32"}, "bader_charges_e": {"C48": 2.46, "F50": -0.65}, "homo_lumo_gap_eV": {"r²SCAN+rVV10": 7.49, "HSE06-D3(BJ)": 9.05}}, {"state": "the adsorbed complex", "is": "a minimum off the path, the lowest that was found with the gas whole, which may lie at another site", "energy_eV": -0.27, "lengths_Å": {"F50–C48": 1.32, "C48–S47": 3.32, "F51–S36": 3.5}, "stiff_vibrations_per_cm": [1942], "bonded_neighbours_Å": {"S36": "Mo19 2.39, Mo20 2.39, Mo24 2.43", "S47": "Mo19 2.39, Mo31 2.40, Mo30 2.43", "C48": "O49 1.18, F51 1.32, F50 1.32", "F50": "C48 1.32", "F51": "C48 1.32"}, "bader_charges_e": {"S36": -0.67, "S47": -0.69, "C48": 2.46, "F50": -0.65, "F51": -0.65, "sum over the atoms from the gas": -0.03}, "gap_eV": {"r²SCAN+rVV10": 1.21, "HSE06-D3(BJ)": 1.67}, "dipole_e_Å": 0.11}, {"state": "the path's start", "is": "a minimum", "energy_eV": -0.23, "lengths_Å": {"F50–C48": 1.32, "Mo20–F50": 4.15, "S45–C48": 3.87}}, {"state": "the saddle", "is": "a saddle", "energy_eV": 1.33, "lengths_Å": {"F50–C48": 1.81, "Mo20–F50": 2.57, "S45–C48": 3.26}, "imaginary_wavenumber_per_cm": 404, "stiff_vibrations_per_cm": [1961], "bonded_neighbours_Å": {"Mo20": "S16 2.36, S4 2.38, S1 2.39, S36 2.39, S33 2.41", "S45": "Mo17 2.40, Mo32 2.40, Mo29 2.41", "C48": "O49 1.16, F51 1.31", "F50": "Mo32 2.33"}, "bader_charges_e": {"Mo20": 1.25, "S45": -0.66, "C48": 1.96, "F50": -0.64, "sum over the atoms from the gas": -0.43}, "gap_eV": {"r²SCAN+rVV10": 0.83, "HSE06-D3(BJ)": 1.16}, "dipole_e_Å": 0.02, "other_bonds_since_the_reactants": "Mo32–F50 formed"}, {"state": "the path's end", "is": "a minimum", "energy_eV": 0.76, "lengths_Å": {"F50–C48": 2.78, "Mo20–F50": 2.2, "S45–C48": 2.45}, "stiff_vibrations_per_cm": [1823], "bonded_neighbours_Å": {"Mo20": "F50 2.20, S4 2.38, S1 2.38, S33 2.39, S36 2.39, S16 2.40", "S45": "Mo32 2.39, Mo17 2.40, Mo29 2.51", "C48": "O49 1.18, F51 1.39", "F50": "Mo31 2.20, Mo32 2.20, Mo20 2.20"}, "bader_charges_e": {"Mo20": 1.35, "S45": -0.55, "C48": 1.49, "F50": -0.71, "sum over the atoms from the gas": -1.03}, "gap_eV": {"r²SCAN+rVV10": 0.44, "HSE06-D3(BJ)": 0.76}, "dipole_e_Å": -0.53, "other_bonds_since_the_reactants": "Mo31–F50 and Mo32–F50 formed"}]}, "structures": {"about": "Positions in Å of the reacting groups and the atoms that hold them, with the vacuum along +z. The minima and saddles are r²SCAN+rVV10's. The slab is periodic in its plane, so two bonded atoms may be printed a cell apart.", "the path's start": "S1 -4.76 11.91 6.05; S4 -3.20 9.20 6.05; S16 -6.36 9.18 6.00; Mo17 -6.36 12.81 7.61; Mo20 -4.83 10.07 7.57; Mo29 -9.53 12.83 7.64; Mo31 -6.36 7.40 7.57; Mo32 -7.90 10.07 7.57; S33 -4.82 11.85 9.16; S36 -3.28 9.17 9.16; S45 -7.90 11.86 9.16; C48 -7.21 9.24 11.93; O49 -7.44 10.37 12.15; F50 -6.16 8.78 11.28; F51 -7.94 8.21 12.29", "the saddle": "S1 -4.76 11.91 6.05; S4 -3.18 9.20 6.05; S16 -6.36 9.19 6.05; Mo17 -6.35 12.82 7.62; Mo20 -4.78 10.07 7.58; Mo29 -9.53 12.84 7.64; Mo31 -6.34 7.37 7.57; Mo32 -7.90 10.07 7.65; S33 -4.78 11.88 9.15; S36 -3.23 9.17 9.17; S45 -7.93 11.92 9.19; C48 -6.73 9.56 11.10; O49 -6.19 10.41 11.70; F50 -6.49 9.29 9.33; F51 -7.18 8.41 11.52", "the path's end": "S1 -4.76 11.91 6.05; S4 -3.18 9.19 6.05; S16 -6.36 9.17 6.02; Mo17 -6.36 12.79 7.63; Mo20 -4.77 10.08 7.58; Mo29 -9.52 12.82 7.59; Mo31 -6.35 7.34 7.57; Mo32 -7.92 10.08 7.60; S33 -4.78 11.87 9.17; S36 -3.22 9.17 9.16; S45 -7.89 11.84 9.22; C48 -6.66 10.77 11.05; O49 -6.29 11.46 11.94; F50 -6.34 9.15 8.82; F51 -7.23 9.54 11.33"}, "run_times": ["search for the step's paths with the learned potential PET-MAD and D3(BJ) (51 atoms): 728 s on 16 vCPUs (AMD EPYC).", "starts for a second search with the learned potential PET-MAD and D3(BJ) (51 atoms): 125 s on 8 vCPUs (Intel Xeon).", "searches for saddles and their ends with a learned potential, and not DFT (51 atoms): 23 s on one shared H100.", "single points on a second search's paths with the learned potential PET-MAD and D3(BJ) (51 atoms): 44 s on 4 vCPUs (AMD EPYC).", "r²SCAN+rVV10 relaxation in VASP, with the learned potential PET-MAD choosing the steps, 8 runs (47 to 51 atoms): 825 to 5,690 s each on 32 vCPUs (AMD EPYC, Intel Xeon).", "r²SCAN+rVV10 single point in VASP, after a rough start in RPBE, 11 runs (47 to 51 atoms): 1,275 to 4,345 s each on 32 vCPUs (AMD EPYC, Intel Xeon).", "r²SCAN+rVV10 relaxation of a molecule in VASP, with the learned potential PET-MAD choosing the steps (4 atoms): 619 s on 8 vCPUs (AMD EPYC).", "r²SCAN+rVV10 single point of a molecule in VASP, after a rough start in RPBE (4 atoms): 80 s on 8 vCPUs (AMD EPYC).", "r²SCAN+rVV10 search for saddles and their ends in VASP, with the learned potential PET-MAD choosing the steps (51 atoms): 23,601 s on 32 vCPUs (Intel Xeon).", "rev-vdW-DF2 single point in VASP, after a rough start in RPBE, 5 runs (47 to 51 atoms): 839 to 921 s each on 16 vCPUs (AMD EPYC, Intel Xeon).", "RPBE single point in VASP, after a rough start in RPBE, 5 runs (47 to 51 atoms): 603 to 866 s each on 16 vCPUs (AMD EPYC, Intel Xeon).", "HSE06-D3(BJ) single point in VASP, after a rough start in RPBE, 5 runs (47 to 51 atoms): 4,076 to 53,937 s each on 32 vCPUs (AMD EPYC).", "rev-vdW-DF2 single point of a molecule in VASP, after a rough start in RPBE (4 atoms): 43 s on 8 vCPUs (AMD EPYC).", "RPBE single point of a molecule in VASP, after a rough start in RPBE (4 atoms): 26 s on 8 vCPUs (AMD EPYC).", "HSE06-D3(BJ) single point of a molecule in VASP, after a rough start in RPBE (4 atoms): 36 s on 8 vCPUs (AMD EPYC).", "r²SCAN+rVV10 force constants by finite differences in VASP, 4 runs (47 to 51 atoms): 7,094 to 9,169 s each on 32 vCPUs (AMD EPYC).", "r²SCAN+rVV10 force constants by finite differences in VASP (4 atoms): 555 s on 8 vCPUs (AMD EPYC)."]}